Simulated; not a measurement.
{"material": "ZrO2 with Sc on 3.12% of the cation sites and F on 1.56% of the anion sites, stress-free", "wanted": "its permittivity, stiffness and piezoelectric constants", "series": ["Fluorite oxides with 1 Sc on cation sites and 1 F on anion sites, in a cell of 32 formula units, stress-free: the host changes", "ZrO2 with 1 X on cation sites and 1 F on anion sites, in a cell of 32 formula units, stress-free: the element X changes", "ZrO2 with 1 Sc on cation sites and 1 X on anion sites, in a cell of 32 formula units, stress-free: the element X changes", "ZrO2 with n Sc on cation sites and n F on anion sites, in a cell of 32 formula units, stress-free: the number n changes"], "method": "Plane-wave PAW DFT in our DFT code, at 0 K, in a neutral periodic cell of 32 formula units, Zr31ScO63F, with a smooth cutoff centred at 570 eV (510 in HSE06). Structures were searched with the learned potential PET-MAD, and relaxed on the forces of r²SCAN+rVV10. The cations are in one fixed quasi-random arrangement. Vacancies and guest anions are on the lowest sites that a search of each stress-free phase found. The search for the tetragonal phase leans against forms in which Hf and Zr lose their eighth bond, so such a form can lie lower. The cell's edges are relaxed and its angles held, but for the monoclinic one. Values in r²SCAN, PBEsol, LDA and HSE06 are each relaxed again in that functional, on its own lattice. Gaps are between the last filled and the first empty level on four k-points that include Γ, after a search for lower electronic states. Optical permittivities and Born charges are by perturbation theory, on k-points that our DFT code refines. The ions' harmonic response, the stiffness and the Berry phases are by finite differences on the k-point (¼, ¼, ¼), and in HSE06 on those four points.", "definitions": "Permittivities are relative and at fixed strain, stiffnesses are at fixed field, and piezoelectric constants are the proper ones. All are those of one domain, with no part from moving walls, hopping defects or a change of phase. Axes 1, 2 and 3 are x, y and z, which lie along or near each cell's a, b and c. In the polar phase a is the long axis, and c points along the polarisation as counted from the fluorite structure. The tetragonal phase has a cell like the fluorite's, and its fourfold axis is that of its largest shift, which is usually a. d33f is along c, with the plane across it clamped. A mean is a third of the trace. The effective polar frequency is that at which one vibration with all the Born charges' strength would give the ions' part of the permittivity. The shifts are means along axis 3, for a field or a strain along it, and linearity is tested only there. Coordinations are Hoppe's effective ones.", "known_errors": ["Mean errors of r²SCAN+rVV10 against measurements at room temperature, with marks that were set beforehand: monoclinic and polar fluorites' static permittivity, 17% on 4 values (mark 25%); bulk yttria-stabilised zirconia's static permittivity, 21% on 4 values (mark 20%) and 44% on 1 change with doping, which misses; doped tetragonal and cubic films' static permittivity, 41% on 6 values (mark 25%), which misses; yttria-stabilised zirconia's optical permittivity, 9% on 1 value (mark 10%).", "For HfO2 and its alloys alone, the sizes were off by these amounts: static permittivity −31 to +145% (8 values).", "For ZrO2 and its alloys alone, the sizes were off by these amounts: static permittivity −11 to +27% (6 values); optical permittivity +9% (1 value).", "Laboratories differ by up to about half on these permittivities. Stiffnesses, piezoelectric constants, strained films and uncompensated vacancies weren't checked against measurements.", "Against denser k-meshes, in one or two doped cells, the semilocal permittivities, stiffnesses and e33 moved by 0.2% at most, and the shears' e by under 2%, but the one k-point splits tetragonal HfO2's two equal principal values by up to 6%.", "In 16 polar cells VASP, along our DFT code's patterns of shifts, differed on average by 2.9% in the ions' part of ε33, 3.7% in e33 and 0.6% in C33.", "In 3 doped hafnias, the standard deviation between two or three quasi-random arrangements was 0 to 2% in the monoclinic phase's mean static permittivity, 1 to 5% in the polar one's, 18 to 39% in the tetragonal one's and 7 to 43% in e33.", "In 5 doped zirconias, the standard deviation between two or three quasi-random arrangements was 0 to 1% in the monoclinic phase's mean static permittivity, 1 to 10% in the polar one's, 2 to 7% in the tetragonal one's and 3 to 32% in e33."], "phases": {"polar orthorhombic (Pca2₁)": {"mean_static_permittivity": {"r²SCAN+rVV10": 24.6, "r²SCAN": 25.4, "PBEsol": 25.9, "LDA": 24.1, "HSE06": 24.4}, "static_permittivity_11_22_33": {"r²SCAN+rVV10": [21.1, 26.2, 26.4], "r²SCAN": [21.6, 27.3, 27.2], "PBEsol": [22.4, 28.2, 27.2], "LDA": [21.0, 26.2, 25.3], "HSE06": [20.7, 26.1, 26.2]}, "mean_optical_permittivity": {"r²SCAN+rVV10": 5.02, "r²SCAN": 4.99, "PBEsol": 5.47, "LDA": 5.45, "HSE06": 4.64}, "e33_C_per_m2": {"r²SCAN+rVV10": -1.58, "r²SCAN": -1.41, "PBEsol": -1.48, "LDA": -1.69, "HSE06": -1.34}, "e31_C_per_m2": {"r²SCAN+rVV10": -1.63, "r²SCAN": -1.89, "PBEsol": -1.54, "LDA": -1.18, "HSE06": -1.98}, "e32_C_per_m2": {"r²SCAN+rVV10": -1.85, "r²SCAN": -1.85, "PBEsol": -1.76, "LDA": -1.68, "HSE06": -1.76}, "e15_C_per_m2": {"r²SCAN+rVV10": -0.26, "r²SCAN": -0.31, "PBEsol": -0.27, "LDA": -0.19, "HSE06": -0.34}, "e24_C_per_m2": {"r²SCAN+rVV10": 0.7, "r²SCAN": 0.7, "PBEsol": 0.74, "LDA": 0.74, "HSE06": 0.61}, "d33_pm_per_V": {"r²SCAN+rVV10": -2.5, "r²SCAN": -1.7, "PBEsol": -2.3, "LDA": -3.3, "HSE06": -1.5}, "d31_pm_per_V": {"r²SCAN+rVV10": -2.4, "r²SCAN": -3.7, "PBEsol": -2.3, "LDA": -0.7, "HSE06": -4.3}, "d32_pm_per_V": {"r²SCAN+rVV10": -3.1, "r²SCAN": -2.9, "PBEsol": -3.0, "LDA": -2.9, "HSE06": -2.5}, "d15_pm_per_V": {"r²SCAN+rVV10": -3.0, "r²SCAN": -3.8, "PBEsol": -3.2, "LDA": -2.1, "HSE06": -4.1}, "d24_pm_per_V": {"r²SCAN+rVV10": 8.0, "r²SCAN": 8.2, "PBEsol": 9.2, "LDA": 8.6, "HSE06": 6.9}, "d33f_pm_per_V": {"r²SCAN+rVV10": -4.22, "r²SCAN": -3.72, "PBEsol": -4.09, "LDA": -4.54, "HSE06": -3.41}, "C11_C22_C33_GPa": {"r²SCAN+rVV10": [375, 384, 374], "r²SCAN": [353, 384, 379], "PBEsol": [363, 372, 363], "LDA": [401, 390, 373], "HSE06": [350, 400, 394]}, "C23_C13_C12_GPa": {"r²SCAN+rVV10": [126, 109, 146], "r²SCAN": [126, 102, 135], "PBEsol": [125, 110, 144], "LDA": [133, 127, 165], "HSE06": [130, 99, 133]}, "C44_C55_C66_GPa": {"r²SCAN+rVV10": [87, 89, 125], "r²SCAN": [85, 83, 119], "PBEsol": [81, 84, 119], "LDA": [86, 93, 129], "HSE06": [89, 82, 120]}, "Hill_bulk_and_shear_moduli_GPa": {"r²SCAN+rVV10": [210, 109], "r²SCAN": [204, 106], "PBEsol": [206, 103], "LDA": [223, 109], "HSE06": [207, 108]}, "gap_eV": {"r²SCAN+rVV10": 4.4, "r²SCAN": 4.4, "PBEsol": 3.87, "LDA": 3.9, "HSE06": 5.57}, "lattice_constants_A": {"r²SCAN+rVV10": [5.269, 5.059, 5.085], "r²SCAN": [5.284, 5.07, 5.099], "PBEsol": [5.255, 5.049, 5.073], "LDA": [5.211, 5.014, 5.032], "HSE06": [5.267, 5.056, 5.085]}, "what_explains_them_in_r²SCAN+rVV10": {"volume_per_cation_site_A3": 33.88, "density_g_per_cm3": 5.972, "by_element": {"Sc": {"coordination": 6.9, "bond_A": 2.149, "bader_charge_e": 2.14, "mean_born_charge_e": 4.0, "shift_against_O_pm_per_MV_per_cm": 0.96, "shift_against_O_pm_per_percent_of_strain": -1.46}, "Zr": {"coordination": 6.7, "bond_A": 2.146, "bader_charge_e": 2.69, "mean_born_charge_e": 5.36, "shift_against_O_pm_per_MV_per_cm": 0.87, "shift_against_O_pm_per_percent_of_strain": -1.15}, "O": {"coordination": 3.4, "bond_A": 2.144, "bader_charge_e": -1.35, "mean_born_charge_e": -2.68}, "F": {"coordination": 2.9, "bond_A": 2.218, "bader_charge_e": -0.82, "mean_born_charge_e": -1.55, "shift_against_O_pm_per_MV_per_cm": -0.51, "shift_against_O_pm_per_percent_of_strain": 0.79}}, "largest_shear_stress_that_the_held_shape_leaves_GPa": 0.3, "anions'_mean_polar_shift_A": 0.288, "vacancies'_and_guest_anions'_sites": [{"what": "F", "bonded_sites": ["Sc", "Zr", "Zr"], "nearest_dopant_A": 2.0}], "effective_polar_frequency_per_cm": 308, "ions'_part_of_the_permittivity_33": {"linear": 21.5, "between fields of ±1 MV/cm": 21.5}, "with_the_ions_clamped": {"e33_C_per_m2": 0.64, "C33_GPa": 419}, "ions'_part_of_e33_C_per_m2": {"linear": -2.22, "between strains of ±0.5%": -2.22}}}, "tetragonal (P4₂/nmc)": {"mean_static_permittivity": {"r²SCAN+rVV10": 50.0, "r²SCAN": 59.5, "PBEsol": 53.4, "LDA": 40.6, "HSE06": 55.5}, "static_permittivity's_principal_values": {"r²SCAN+rVV10": [18.3, 63.4, 68.3], "r²SCAN": [18.1, 75.6, 84.7], "PBEsol": [19.7, 67.3, 73.2], "LDA": [20.3, 49.6, 51.8], "HSE06": [18.4, 68.6, 79.4]}, "mean_optical_permittivity": {"r²SCAN+rVV10": 5.06, "r²SCAN": 5.03, "PBEsol": 5.53, "LDA": 5.54, "HSE06": 4.69}, "Hill_bulk_and_shear_moduli_GPa": {"r²SCAN+rVV10": [191, 75]}, "gap_eV": {"r²SCAN+rVV10": 4.58, "r²SCAN": 4.59, "PBEsol": 4.0, "LDA": 3.95, "HSE06": 5.73}, "lattice_constants_A": {"r²SCAN+rVV10": [5.2, 5.082, 5.082], "r²SCAN": [5.226, 5.093, 5.093], "PBEsol": [5.178, 5.07, 5.07], "LDA": [5.11, 5.031, 5.031], "HSE06": [5.202, 5.076, 5.076]}, "share_of_Hf_and_Zr_with_eight_bonds_of_those_that_vacancies_allow": {"r²SCAN+rVV10": 1.0, "r²SCAN": 1.0, "PBEsol": 1.0, "LDA": 1.0, "HSE06": 1.0}, "what_explains_them_in_r²SCAN+rVV10": {"volume_per_cation_site_A3": 33.58, "density_g_per_cm3": 6.027, "by_element": {"Sc": {"coordination": 6.1, "bond_A": 2.131, "bader_charge_e": 2.14, "mean_born_charge_e": 4.03, "shift_against_O_pm_per_MV_per_cm": 3.22}, "Zr": {"coordination": 6.7, "bond_A": 2.155, "bader_charge_e": 2.7, "mean_born_charge_e": 5.43, "shift_against_O_pm_per_MV_per_cm": 2.38}, "O": {"coordination": 3.3, "bond_A": 2.154, "bader_charge_e": -1.35, "mean_born_charge_e": -2.71}, "F": {"coordination": 3.0, "bond_A": 2.236, "bader_charge_e": -0.82, "mean_born_charge_e": -1.61, "shift_against_O_pm_per_MV_per_cm": -2.75}}, "anions'_mean_tetragonal_shift_along_a_b_c_A": [0.26, 0.0, 0.0], "vacancies'_and_guest_anions'_sites": [{"what": "F", "bonded_sites": ["Sc", "Zr", "Zr", "Zr"], "nearest_dopant_A": 2.1}], "effective_polar_frequency_per_cm": 205, "ions'_part_of_the_permittivity_33": {"linear": 60.6, "between fields of ±1 MV/cm": 60.5}}}, "monoclinic (P2₁/c)": {"mean_static_permittivity": {"r²SCAN+rVV10": 19.5, "r²SCAN": 19.8, "PBEsol": 20.3, "LDA": 19.2, "HSE06": 19.0}, "static_permittivity's_principal_values": {"r²SCAN+rVV10": [16.0, 20.5, 22.0], "r²SCAN": [16.5, 20.7, 22.3], "PBEsol": [16.8, 21.2, 23.0], "LDA": [15.8, 20.1, 21.8], "HSE06": [16.1, 19.7, 21.2]}, "mean_optical_permittivity": {"r²SCAN+rVV10": 4.85, "r²SCAN": 4.81, "PBEsol": 5.26, "LDA": 5.25, "HSE06": 4.47}, "Hill_bulk_and_shear_moduli_GPa": {"r²SCAN+rVV10": [173, 92]}, "gap_eV": {"r²SCAN+rVV10": 4.17, "r²SCAN": 4.18, "PBEsol": 3.62, "LDA": 3.63, "HSE06": 5.33}, "lattice_constants_A": {"r²SCAN+rVV10": [5.298, 5.133, 5.223], "r²SCAN": [5.336, 5.157, 5.216], "PBEsol": [5.298, 5.13, 5.205], "LDA": [5.243, 5.087, 5.176], "HSE06": [5.324, 5.152, 5.193]}, "what_explains_them_in_r²SCAN+rVV10": {"angles_deg": [90.0, 90.0, 99.2], "volume_per_cation_site_A3": 35.05, "density_g_per_cm3": 5.774, "by_element": {"Sc": {"coordination": 6.8, "bond_A": 2.148, "bader_charge_e": 2.14, "mean_born_charge_e": 3.99, "shift_against_O_pm_per_MV_per_cm": 0.56}, "Zr": {"coordination": 6.7, "bond_A": 2.141, "bader_charge_e": 2.68, "mean_born_charge_e": 5.29, "shift_against_O_pm_per_MV_per_cm": 0.56}, "O": {"coordination": 3.4, "bond_A": 2.142, "bader_charge_e": -1.34, "mean_born_charge_e": -2.64}, "F": {"coordination": 2.9, "bond_A": 2.195, "bader_charge_e": -0.81, "mean_born_charge_e": -1.53, "shift_against_O_pm_per_MV_per_cm": -0.03}}, "largest_shear_stress_that_the_held_shape_leaves_GPa": 0.3, "vacancies'_and_guest_anions'_sites": [{"what": "F", "bonded_sites": ["Sc", "Zr", "Zr"], "nearest_dopant_A": 2.0}], "effective_polar_frequency_per_cm": 350, "ions'_part_of_the_permittivity_33": {"linear": 15.5, "between fields of ±1 MV/cm": 15.5}}}}, "changes": {"from": "ZrO2, stress-free", "the polar phase's mean static permittivity": {"r²SCAN+rVV10": -0.4, "r²SCAN": -0.4, "PBEsol": -0.5, "LDA": -0.4, "HSE06": -0.4, "methods_agree_on_the_sign": "yes"}, "the polar phase's e33, in C/m²": {"r²SCAN+rVV10": 0.08, "r²SCAN": 0.07, "PBEsol": 0.08, "LDA": 0.09, "HSE06": 0.07, "methods_agree_on_the_sign": "yes"}, "the polar phase's d33 with its plane clamped, in pm/V": {"r²SCAN+rVV10": 0.21, "r²SCAN": 0.18, "PBEsol": 0.2, "LDA": 0.22, "HSE06": 0.15, "methods_agree_on_the_sign": "yes"}, "the tetragonal phase's mean static permittivity": {"r²SCAN+rVV10": 1.3, "r²SCAN": 2.7, "PBEsol": 1.9, "LDA": 0.4, "HSE06": 3.2, "methods_agree_on_the_sign": "too close to tell"}, "the monoclinic phase's mean static permittivity": {"r²SCAN+rVV10": -0.3, "r²SCAN": -0.3, "PBEsol": -0.3, "LDA": -0.3, "HSE06": -0.2, "methods_agree_on_the_sign": "too close to tell"}}, "r²SCAN+rVV10_structure_of_the_polar_phase": {"cell_A": [[10.537, 0.0, 0.0], [0.0, 10.118, 0.0], [0.0, 0.0, 10.169]], "fractional_positions": {"Sc": "0.9776 0.9800 0.9943", "Zr": "0.9842 0.9914 0.5007; 0.0156 0.7592 0.7512; 0.0149 0.7601 0.2495; 0.9851 0.4904 0.9994; 0.9841 0.4935 0.5020; 0.0146 0.2565 0.7495; 0.0131 0.2630 0.2577; 0.7669 0.9914 0.7509; 0.7673 0.9918 0.2478; 0.7346 0.7584 0.0014; 0.7345 0.7596 0.5001; 0.7655 0.4910 0.7510; 0.7655 0.4925 0.2494; 0.7359 0.2555 0.0004; 0.7340 0.2580 0.5003; 0.4842 0.9909 0.0003; 0.4841 0.9912 0.5002; 0.5158 0.7588 0.7501; 0.5152 0.7597 0.2510; 0.4869 0.4930 0.9994; 0.4847 0.4918 0.4995; 0.5163 0.2581 0.7493; 0.5162 0.2582 0.2501; 0.2641 0.9904 0.7519; 0.2638 0.9907 0.2504; 0.2329 0.7602 0.0010; 0.2344 0.7590 0.5002; 0.2650 0.4929 0.7488; 0.2655 0.4925 0.2483; 0.2420 0.2615 0.9958; 0.2355 0.2586 0.4998", "O": "0.8658 0.8532 0.8739; 0.8838 0.8556 0.6245; 0.8665 0.8573 0.3749; 0.8801 0.8503 0.1250; 0.9346 0.5884 0.8189; 0.8159 0.5905 0.5695; 0.9337 0.5900 0.3194; 0.8155 0.5868 0.0672; 0.8662 0.3545 0.8749; 0.8837 0.3561 0.6246; 0.8665 0.3562 0.3752; 0.8872 0.3539 0.1250; 0.9333 0.0893 0.8169; 0.8159 0.0898 0.5687; 0.9346 0.0912 0.3192; 0.8189 0.0897 0.0699; 0.6162 0.8941 0.8753; 0.6338 0.8944 0.6249; 0.6160 0.8943 0.3748; 0.6324 0.8949 0.1248; 0.6833 0.6594 0.8193; 0.5660 0.6607 0.5683; 0.6839 0.6604 0.3186; 0.5663 0.6604 0.0703; 0.6161 0.3934 0.8741; 0.6341 0.3942 0.6242; 0.6163 0.3944 0.3743; 0.6361 0.3927 0.1242; 0.6831 0.1595 0.8190; 0.5660 0.1602 0.5688; 0.6840 0.1602 0.3187; 0.5655 0.1594 0.0690; 0.3664 0.8555 0.8751; 0.3834 0.8562 0.6251; 0.3660 0.8559 0.3749; 0.3831 0.8566 0.1250; 0.4344 0.5897 0.8183; 0.3163 0.5902 0.5689; 0.4337 0.5899 0.3184; 0.3159 0.5891 0.0678; 0.3670 0.3569 0.8732; 0.3843 0.3558 0.6236; 0.3654 0.3565 0.3729; 0.3868 0.3567 0.1227; 0.4324 0.0910 0.8205; 0.3156 0.0901 0.5696; 0.4328 0.0903 0.3193; 0.3122 0.0906 0.0687; 0.1167 0.8923 0.8747; 0.1334 0.8947 0.6248; 0.1162 0.8945 0.3755; 0.1328 0.8933 0.1259; 0.1835 0.6592 0.8197; 0.0668 0.6606 0.5700; 0.1840 0.6601 0.3193; 0.0671 0.6569 0.0710; 0.1166 0.3924 0.8752; 0.1345 0.3940 0.6245; 0.1156 0.3960 0.3756; 0.1354 0.3849 0.1245; 0.1832 0.1598 0.8210; 0.0661 0.1613 0.5671; 0.1820 0.1611 0.3161", "F": "0.0642 0.1560 0.0674"}}, "run_times": ["one phase's search with PET-MAD, and its r²SCAN+rVV10 relaxations in our DFT code, 6 runs (96 atoms): 217 to 883 s each on 8 vCPUs (AMD EPYC, Intel Xeon).", "r²SCAN+rVV10 relaxations and responses to fields and strains, for 3 phases, in our DFT code (96 atoms): 2,292 s on 16 vCPUs (AMD EPYC).", "the phases relaxed again in r²SCAN, in our DFT code, with steps from PET-MAD (96 atoms): 2,240 s on 8 vCPUs (Intel Xeon).", "r²SCAN relaxations and responses to fields and strains, for 3 phases, in our DFT code (96 atoms): 1,340 s on 16 vCPUs (AMD EPYC).", "the phases relaxed again in PBEsol, in our DFT code, with steps from PET-MAD (96 atoms): 1,860 s on 8 vCPUs (Intel Xeon).", "PBEsol relaxations and responses to fields and strains, for 3 phases, in our DFT code (96 atoms): 1,289 s on 16 vCPUs (Intel Xeon 6975P-C).", "the phases relaxed again in LDA, in our DFT code, with steps from PET-MAD (96 atoms): 145 s on 8 vCPUs (AMD EPYC).", "LDA relaxations and responses to fields and strains, for 3 phases, in our DFT code (96 atoms): 952 s on 16 vCPUs (AMD EPYC).", "HSE06 relaxations and responses to fields and strains, for 3 phases, in our DFT code (96 atoms): 318 s on one H100."]}